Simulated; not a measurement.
{"formula": "BaLaCoTaO6", "space_group": "Cm", "property": "effective masses", "method": {"name": "r²SCAN+U without spin–orbit coupling or phonons, as the bare bands' conductivity masses, averaged over each edge's carriers at 300 K", "program": "The DFT code and BoltzTraP2 26.3.1"}, "notes": ["A carrier's mass is the harmonic mean over directions.", "The distance to the next band is the least at one k-point, among the states within 0.1 eV of the edge.", "The moments are held in their order, which a real crystal may have lost at 300 K. Another order, even of nearly the same energy, can halve or double a heavy mass.", "These masses can depend strongly on the U, and with the same U two codes differed by a quarter in one of our tests. Real carriers in such a crystal may hop as small polarons, which are left out.", "The remaining notes are on the crystal's structure and ground state.", "In our tests on oxides, the gap in r²SCAN with a U missed measured ones by 0.5 eV on average, and was about as often too wide as too narrow.", "r²SCAN+U can choose the wrong magnetic order, or give one to a crystal that really has none."], "caution": "Some of these results are doubtful; see the notes after them.", "structure": {"cell": {"a": 9.898, "b": 5.73, "c": 5.745, "beta": 125.54}, "sites": [["Ba", "2a", 0, 0, 0], ["La", "2a", 0.497, 0, 0.513], ["Co", "2a", 0.7491, 0, 0.2506], ["Ta", "2a", 0.2483, 0, 0.7487], ["O", "2a", 0.0082, 0, 0.4622], ["O", "2a", 0.4906, 0, 0.083], ["O", "4b", 0.214, 0.2571, 0.9405], ["O", "4b", 0.2894, 0.2292, 0.5338]], "relaxed_in": "r²SCAN+U (U = 2.3 eV on Co)", "starting_structure": "a calculated one from the Alexandria database"}, "values": {"electron_mass_mₑ": 3.4, "electron_masses_by_direction_mₑ": {"along b": 1.7, "at 3° from the normal to the ab plane": 5.3, "at 3° from a": 11}, "electron_density_of_states_mass_mₑ": 4.6, "effective_density_of_conduction_states_at_300_K_per_cm3": 2.5e+20, "distance_to_the_next_conduction_band_of_its_spin_eV": 0.57, "hole_mass_mₑ": 5.0, "hole_masses_by_direction_mₑ": {"at 26° from the normal to the bc plane": 3.5, "along b": 4.0, "at 9° from [10−1]": 15}, "hole_density_of_states_mass_mₑ": 7.7, "effective_density_of_valence_states_at_300_K_per_cm3": 5.3e+20, "distance_to_the_next_valence_band_of_its_spin_eV": 0.07}, "ground_state": {"method": "r²SCAN+U", "program": "dft", "energy_above_hull_meV_per_atom": 30, "magnetic_order": "antiferromagnetic"}, "notes_on_the_results": {"notes": ["The magnetic cell is twice as large as the crystal's primitive cell. That folds the bands, so the next band can be the same one, brought from another wavevector."], "on_the_method": {"known_error": "We have no test on magnets or on bands as narrow as its electrons' and holes', whose masses depend strongly on the functional and the U, and whose real carriers often hop as small polarons."}}, "run_times": {"this_property": ["r²SCAN+U single point with band energies, 5 runs (20 atoms, 192 k-points, spin-polarised): from 28 s (bands at 1 k-point) to 2.3 min (bands at 320 k-points) on 16 vCPUs (AMD EPYC), summing to 7.2 min.", "BoltzTraP2, band interpolation and Boltzmann transport (20 atoms, 8 bands, 329 irreducible k-points): 5 s on 4 vCPUs (Intel Xeon).", "Together these used 1.9 vCPU-hours."]}}